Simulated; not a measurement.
{"formula": "Sr2La3Ti2O10", "space_group": "Pm", "property": "Bader charges", "method": {"name": "r²SCAN+U (U = 1.4 eV on Ti), with Bader's analysis of the density", "program": "our DFT code", "known_error": "In our tests on over 100 crystals, our DFT code's and VASP's mean charges of an element differed by 0.01 e in the median, and by about 0.3 e at most, in perchlorates, where our DFT code's match a calculation with all the electrons."}, "notes": ["Sites are numbered by element in the order of the structure's list, and are given only where an element's atoms differ by 0.05 e or more.", "A Bader charge is not an oxidation state: in a salt it's usually smaller, and in an alloy it also counts how the atoms share the space.", "Our own script averages the atoms' charges, and gives any maximum of the density on a bond between two like atoms of a non-metal or metalloid to those atoms.", "The remaining notes are on the crystal's structure and ground state.", "r²SCAN+U can choose the wrong magnetic order, or give one to a crystal that really has none.", "A U can give moments to a compound with one d electron that really has none, as it does the metal SrVO₃, and VO₂, whose ions really pair.", "With a U, an order of the d orbitals can distort a crystal far more than it really does."], "structure": {"cell": {"a": 6.855, "b": 5.549, "c": 12.416, "beta": 94.49}, "sites": [["Sr", "1a", 0, 0, 0], ["Sr", "1a", 0.4911, 0, 0.1126], ["Sr", "1b", 0.1308, 0.5, 0.7989], ["Sr", "1b", 0.6294, 0.5, 0.9094], ["La", "1a", 0.2721, 0, 0.5771], ["La", "1a", 0.7209, 0, 0.392], ["La", "1a", 0.7592, 0, 0.7103], ["La", "1b", 0.3536, 0.5, 0.3702], ["La", "1b", 0.8724, 0.5, 0.198], ["La", "1b", 0.8966, 0.5, 0.5117], ["Ti", "1a", 0.1247, 0, 0.2695], ["Ti", "1a", 0.373, 0, 0.8525], ["Ti", "1b", 0.2592, 0.5, 0.0602], ["Ti", "1b", 0.5031, 0.5, 0.6374], ["O", "1a", 0.0858, 0, 0.7918], ["O", "1a", 0.3947, 0, 0.3229], ["O", "1a", 0.6603, 0, 0.9069], ["O", "1a", 0.832, 0, 0.2], ["O", "1a", 0.9354, 0, 0.5593], ["O", "1b", 0.2171, 0.5, 0.5752], ["O", "1b", 0.5444, 0.5, 0.1058], ["O", "1b", 0.6806, 0.5, 0.3436], ["O", "1b", 0.7979, 0.5, 0.7053], ["O", "1b", 0.9702, 0.5, 0.9956], ["O", "2c", 0.0491, 0.2471, 0.3698], ["O", "2c", 0.181, 0.2499, 0.1663], ["O", "2c", 0.3154, 0.2454, 0.9502], ["O", "2c", 0.4362, 0.2405, 0.7406], ["O", "2c", 0.5578, 0.2529, 0.5265]], "relaxed_in": "r²SCAN+U (U = 1.4 eV on Ti)", "starting_structure": "a calculated one from the Materials Project"}, "values": {"mean_charges_e": {"Sr": 1.59, "La": 2.1, "Ti": 2.19, "O": -1.39}, "charges_of_unlike_sites_e": {"La1": 2.11, "La2": 2.1, "La3": 2.09, "La4": 2.13, "La5": 2.11, "La6": 2.08, "Ti1": 2.32, "Ti2": 2.3, "Ti3": 2.1, "Ti4": 2.04, "O1": -1.41, "O2": -1.35, "O3": -1.43, "O4": -1.43, "O5": -1.36, "O6": -1.39, "O7": -1.41, "O8": -1.36, "O9": -1.45, "O10": -1.45, "O11": -1.35, "O12": -1.37, "O13": -1.37, "O14": -1.39, "O15": -1.37}, "mean_basin_volumes_Å3": {"Sr": 16.4, "La": 17.9, "Ti": 7.1, "O": 13.5}}, "ground_state": {"method": "r²SCAN+U", "program": "our DFT code", "energy_above_hull_meV_per_atom": 37, "magnetic_order": "antiferromagnetic", "kind_of_order_is_decided_in_this_method": false}, "notes_on_the_results": {"notes": ["The remaining notes are on the crystal's structure and ground state.", "The crystal's relaxation began in space group P2_1/m with 34 atoms in the primitive cell, and didn't keep that symmetry.", "Against the structure on which the magnetic orders were first compared, the lowest one's relaxation shifts atoms by up to 0.28 Å."]}, "run_times": {"this_property": ["Our DFT code, r²SCAN+U single point with Bader charges (68 atoms, 48 k-points, spin-polarised): 5.4 min on 16 vCPUs (Intel Xeon)."]}}